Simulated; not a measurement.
{"formula": "CdGa2Cl8", "space_group": "C2/m", "property": "relaxed structure and formation energy", "method": {"name": "r²SCAN+rVV10", "program": "dft", "known_error": "On crystals of molecules or chains in our tests, it missed measured formation enthalpies by 0.07 eV per atom and volumes by 3% on average. Its competing phases and elements may have used any of our builds. Put on one zero, their energies agreed within 0.13 meV per atom in nine of ten, but about one magnetic run in fifty ended in another state."}, "notes": ["The hull is built from a list of measured and predicted phases of these elements, in the same method. Most of those were relaxed by a learned potential and then loosely by DFT, which in a few left the potential's cell as it was.", "A label such as Cl1 counts that element's sites, in the structure's order.", "The formation energy is relative to hcp Cd, α-Ga and Cl₂ molecules.", "The gap of a halide in r²SCAN+rVV10 is typically 25 to 35% too narrow, by our tests."], "values": {"formation_energy_eV_per_atom": -1.397, "energy_above_hull_meV_per_atom": 9, "cohesive_energy_eV_per_atom": 3.02, "band_gap_eV": 4.28, "gap_is_direct": true, "least_direct_gap_eV": 4.28, "density_g_per_cm3": 3.04, "volume_Å3_per_atom": 26.59, "magnetic_order": "none", "dimensions_of_bonding": 1, "is_polar": false, "nearest_neighbours_Å": {"Ga–Cl": 2.13, "Cd–Cl": 2.63}, "neighbours": {"Cd": "6 Cl (4 at 2.63 and 2 at 2.66 Å) [CdCl₆ octahedron, angles 80 to 100°]", "Ga": "4 Cl (1 at 2.13, 1 at 2.20 and 2 at 2.22 Å) [GaCl₄ tetrahedron, angles 100 to 114°]", "Cl1": "1 Ga at 2.20 Å and 1 Cd at 2.66 Å (Ga–Cl–Cd 125°)", "Cl2": "1 Ga at 2.13 Å", "Cl3": "1 Ga at 2.22 Å and 1 Cd at 2.63 Å (Ga–Cl–Cd 88°)"}, "shortest_distances_of_other_pairs_Å": {"Cd–Ga": 3.39}, "lowest_mixture_of_other_formulas": [{"formula": "GaCl3", "space_group": "P2_1/c", "share_of_atoms": 0.727, "formation_energy_eV_per_atom": -1.366, "structure_is_by_analogy": true}, {"formula": "CdCl2", "space_group": "R-3m", "share_of_atoms": 0.273, "formation_energy_eV_per_atom": -1.429, "structure_is_from": "the Materials Project"}], "energy_above_that_mixture_meV_per_atom": -14}, "structure": {"cell": {"a": 12.774, "b": 7.568, "c": 6.077, "beta": 95.35}, "sites": [["Cd", "2a", 0, 0, 0], ["Ga", "4i", 0.1841, 0, 0.6317], ["Cl", "4i", 0.1767, 0, 0.268], ["Cl", "4i", 0.346, 0, 0.7528], ["Cl", "8j", 0.0931, 0.2247, 0.7509]], "relaxed_in": "r²SCAN+rVV10", "before_relaxation": {"source": "a calculated one from the Open Quantum Materials Database", "space_group": "C2/m", "cell": {"a": 12.496, "b": 8.897, "c": 6.186, "beta": 96.2}, "sites": [["Cd", "2a", 0, 0, 0], ["Ga", "4i", 0.1948, 0, 0.6478], ["Cl", "4i", 0.1797, 0, 0.2869], ["Cl", "4i", 0.3628, 0, 0.7597], ["Cl", "8j", 0.1027, 0.193, 0.7703]]}}, "notes_on_the_results": {"notes": ["DFT reaches this structure both by itself and after a learned potential has taken the relaxation's first steps. No distortion of lower symmetry was looked for, except any that an order of spins or orbitals brings, so the crystal may be unstable against one.", "Through its 6 Cl, Cd shares edges with 2 Ga, and corners with 2 Ga. Through its 4 Cl, Ga shares an edge with 1 Cd, and a corner with 1 Cd.", "The strongest bonds, judged by their lengths, form chains, and the shortest contact between those is Cl–Cl at 3.61 Å.", "The crystal lies 9 meV per atom above another structure of this formula, one from the Materials Project in space group Pc. That structure has a formation energy of −1.405 eV per atom and 26.4 Å³ per atom, and is listed with 22 atoms in its primitive cell. On its own mesh of k-points, that structure's gap is 4.3 eV in r²SCAN+rVV10.", "The GaCl₃ in the mixture lies 5 meV per atom below a measured form, which is in space group C2/m (COD 8103997).", "No moments survive from a start with parallel spins.", "The band gap is direct, at Γ."]}, "run_times": {"relaxation_and_ground_state": ["The learned potential PET-MAD, first guess at the structure, which DFT may not use (11 atoms): 16 s on 4 vCPUs (AMD EPYC).", "r²SCAN+rVV10 single point, 2 runs (11 atoms, 30 k-points, spin-polarised): 11 to 12 s each on 4 vCPUs.", "r²SCAN+rVV10 relaxation, 3 runs (11 atoms): from 6 s (24 k-points, 6 steps) to 10 s (30 k-points, 8 steps) on 16 vCPUs (AMD EPYC), summing to 22 s.", "r²SCAN+rVV10 relaxation (11 atoms, 24 k-points, 6 steps): 12 s on 4 vCPUs (AMD EPYC).", "r²SCAN+rVV10 single point with band energies (11 atoms, 30 k-points, bands at 77 k-points): 7 s on 16 vCPUs (Intel Xeon).", "r²SCAN+rVV10 single point with band energies (11 atoms, 30 k-points, bands at 5 k-points): 11 s on 4 vCPUs (Intel Xeon).", "Together these used 12 vCPU-minutes."]}}